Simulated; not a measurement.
{"formula": "Zn3Te2Se", "space_group": "Cc", "property": "point defect", "of": {"defect": "Te on Se's site"}, "method": {"name": "HSE06 supercell at one k-point, with the atoms held where r²SCAN+rVV10 left them after a search in PBEsol, and corrected for its size", "program": "VASP 6.6.1, with our DFT code for the band gap and the permittivities, and pydefect 0.10.1 for the correction", "known_error": "This sort of defect wasn't checked systematically, but donors' levels deeper than 0.1 eV were 0.3 eV from measured ones on average, and anion vacancies' 0.5 eV."}, "notes": ["Charges from +2 to −2 were calculated, in a supercell of 48 atoms whose images lie 11.1 Å apart. There, at one mean-value k-point, away from Γ, VASP relaxed 15 defect structures with PBEsol, and then, with r²SCAN+rVV10, the best at each charge that the defect held. A relaxation stops, often at its first step in the second functional, once it is predicted to gain under 4 meV more in the first or 8 meV in the second, and that gain is counted. One that runs out of steps may have up to 50 meV left. The size correction (after Kumagai and Oba) uses a static permittivity of 10.1 to 10.2 by axis.", "An electron that might trap itself beside it wasn't sought. Only the nearest neighbours are listed, so longer bonds may be left out.", "The remaining notes are on the crystal's structure and ground state.", "The gap in r²SCAN+rVV10 is typically 20 to 30% too narrow, by our tests.", "With spin–orbit coupling a gap in r²SCAN+rVV10 is usually too narrow, so it needn't be nearer the real one than the gap without."], "values": {"host_band_gap_eV": 2.23, "stable_charges": [0], "transition_levels": []}, "structure": {"cell": {"a": 7.269, "b": 12.589, "c": 7.265, "beta": 109.43}, "sites": [["Zn", "4a", 0, 0.0751, 0], ["Zn", "4a", 0.0044, 0.2396, 0.5187], ["Zn", "4a", 0.0268, 0.4165, 0.0199], ["Te", "4a", 0.3847, 0.0846, 0.1374], ["Te", "4a", 0.3854, 0.253, 0.6371], ["Se", "4a", 0.3853, 0.42, 0.1382]], "relaxed_in": "r²SCAN+rVV10", "starting_structure": "a calculated one from the Alexandria database"}, "ground_state": {"method": "r²SCAN+rVV10", "program": "our DFT code", "energy_above_hull_meV_per_atom": 13, "magnetic_order": "none"}, "notes_on_the_results": {"notes": ["VASP then ran HSE06 on one of the defect's structures and on the perfect cell, with the atoms held. Those are the states that were stable in r²SCAN or might become so, and the hybrid hasn't tested any other charge. The valence-band top is the perfect cell's highest level, moved by r²SCAN's step from its k-point to the true top, and the gap of 2.2 eV is HSE06's by our DFT code. These values leave out spin–orbit coupling, which narrows the ground state's gap by 0.21 eV.", "The defect is neutral at every Fermi level, with no level found in the gap. No positive state was found to be stable in the gap. No negative state was found to be stable in the gap.", "Counting from the valence-band top, the study from r²SCAN+rVV10's energies, in the same gap, has no level in the gap.", "At a charge of 0, it has 4 Zn at 2.60 Å, where Se had 4 Zn at 2.47 Å."]}, "run_times": {"this_property": ["Our DFT code, r²SCAN single point, 2 runs (12 atoms): 22 s (5×5×5 k-mesh) and 29 s (36 k-points) on 4 vCPUs.", "Our DFT code, r²SCAN single point with band energies, 2 runs (12 atoms, 36 k-points): 11 s (bands at 83 k-points) and 11 s (bands at 19 k-points) on 16 vCPUs (AMD EPYC).", "Our DFT code, r²SCAN single point with band energies (12 atoms, 4×4×4 k-mesh, bands at 4 k-points): 25 s on 4 vCPUs (AMD EPYC).", "Our DFT code, HSE06 single point with band energies (12 atoms, 36 k-points, bands at 2 k-points): 2.5 min on 16 vCPUs (AMD EPYC).", "Our DFT code, r²SCAN DFPT Γ-point phonons, permittivity and Born charges with their ground state (12 atoms, 60 k-points, 5×5×5 k-mesh for the density and further k-points of its own for the field's response): 3.7 min on 16 vCPUs (AMD EPYC).", "pydefect, finite-size charge corrections, 12 runs: 2 to 4 s each on 4 vCPUs (AMD EPYC), summing to 28 s.", "Its runs, timed or not, include those on the perfect crystal, and the semilocal search for the defect's structures."]}}